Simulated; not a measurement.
{"formula": "RbSnP", "space_group": "P6_3mc", "property": "electric field gradients and quadrupole couplings", "method": {"name": "r²SCAN+rVV10", "program": "dft", "known_error": "In our tests on 74 crystals, 83 quadrupole couplings of various elements lay typically 10% from the measured ones, and within 25% four times in five, though small ones can be far off."}, "notes": ["The gradients are for atoms at rest. Vzz is the tensor's principal value of largest size. A coupling is the size of eQVzz/h, for the isotope's tabulated quadrupole moment Q (Stone, IAEA, INDC(NDS)-0833, 2021).", "Spin–orbit coupling is left out, which can move the gradients at and beside Sn. In our tests it moved some heavy elements' by next to nothing, and Bi's in Bi₂Se₃ by over half."], "caution": "The crystal's structure or ground state is in some doubt; see the notes after the results.", "structure": {"cell": {"a": 4.024, "c": 13.229}, "sites": [["Rb", "2b", "1/3", "2/3", 0], ["Sn", "2a", 0, 0, 0.2263], ["P", "2b", "1/3", "2/3", 0.3207]], "relaxed_in": "r²SCAN+rVV10", "starting_structure": "a calculated one, made by putting other elements into a structure from the Materials Project or the Crystallography Open Database and relaxing it with the learned potential PET-OMat"}, "values": {"sites": {"Rb": {"Vzz_1e21_V_per_m2": -5.2, "asymmetry": 0.0, "Vzz_axis": "along c", "isotope": "87Rb", "quadrupole_coupling_size_MHz": 16.8, "highest_NQR_line_MHz": 8.4}, "Sn": {"Vzz_1e21_V_per_m2": -17.5, "asymmetry": 0.0}, "P": {"Vzz_1e21_V_per_m2": -4.04, "asymmetry": 0.0}}}, "ground_state": {"method": "r²SCAN+rVV10", "program": "dft", "energy_above_hull_meV_per_atom": 0, "magnetic_order": "none"}, "notes_on_the_results": {"notes": ["The remaining notes are on the crystal's structure and ground state.", "At its size, the gap in r²SCAN+rVV10 is typically 20 to 40% too narrow, by our tests, and can be under half the real one."]}, "run_times": {"this_property": ["r²SCAN+rVV10 single point with electric field gradients (6 atoms, 243 k-points): 9 s on 4 vCPUs (AMD EPYC)."]}}